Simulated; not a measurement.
{"material": "amorphous Al₀.₇Ga₀.₃O₁.₅ on 4H-SiC", "family": "amorphous insulators on GaN and silicon carbide", "design": {"channel": "4H-SiC", "host": "Al", "guest": "Ga", "share": 0.3, "nitrogen": 0}, "what": "one cell of amorphous Al₀.₇Ga₀.₃O₁.₅", "formula": "Al35Ga15O75", "method": "Quenched from the melt with the learned potential PET-MAD, which also gave the vibrations, and relaxed with its cell in r²SCAN (our DFT code). The gap with vibrations is from one snapshot, so its difference from the gap at rest is noisy. A gap is at Γ. It passes over one filled level for every 20 anions, and up to as many empty ones that are spread over fewer than ten atoms. Our DFT code is version 0.2.0, and VASP is version 6.6.1, in our patched build r10. PET-MAD gives forces in two ways, as the gradient of its energy and by a quicker direct prediction, which needn't agree with it. This cell was quenched with the gradient, and the glasses in the method's own check against measurements with the direct forces. The optical permittivity is from r²SCAN in VASP.", "check_against_measurements": {"summary": "Barriers for holes were compared with 18 photoemission values from three groups, mostly of simple oxides on GaN. A change of insulator within one group's values was 0.63 eV off, against 1.03 eV for predicting no change, but among the metal oxides alone it was hardly better than predicting no change. Barriers for electrons failed the same check (1.6 eV off, no better than no change), and oxynitrides, the interface's own dipole and the other properties are unchecked.", "properties": {"barrier for holes": {"bar": "missed, with an error in a change of 0.63 eV, where 0.5 was allowed and predicting no change gives 1.03", "least_change_taken_as_resolved": "0.65 eV"}}, "failed": {"barrier for electrons": "an error in a change of 1.63 eV, against a bar of 0.50 and 1.60 for predicting no change"}}, "known_limit": "Against 12 measured cases on GaN and SiC, ten of this method's conduction edges were within about 0.8 eV, as often high as low. MgO's was about 3 eV too low, and that of an oxide of Al and Ti 1.5 eV too high. So a change in the barrier for electrons between insulators was no better than predicting none.", "caveats": ["By our own rule, a cell is partly crystallised if its cations' strongest Bragg peak is over half a perfect crystal's. Glassy ones have 0.15 to 0.4 of it, and some lie between.", "The hybrid's gaps of these glasses can miss those of real films by about 2 eV either way. Silica's is 9.9 eV against a measured 8.9 (Afanas'ev and Stesmans, 2000), and MgO's barriers on GaN are 2.3 eV for holes and 0.1 for electrons, against a measured 1.2 and 2.8 (Supardan and colleagues, 2019)."], "quench_ps": 13.8, "partly_crystallised": false, "density_g_cm3": 3.467, "optical_permittivity_zz": 2.799, "gap_ev": {"r2scan": 3.338, "hse06": 4.455, "dielectric_dependent_pbe0": 6.279, "dielectric_dependent_pbe0_with_vibrations": 6.145}, "cations": {"Al": {"anions_around": 4.314, "median_bond_angstrom": 1.791}, "Ga": {"anions_around": 4.333, "median_bond_angstrom": 1.885}}, "largest_force_left_ev_angstrom": 0.046, "structure_from_learned_potential": {"lattice_angstrom": [[11.545, 0.0, 0.0], [0.0, 11.545, 0.0], [0.0, 0.0, 11.545]], "sites_fractional": [["O", 0.9991, 0.2475, 0.81], ["O", 0.0508, 0.6104, 0.2299], ["Ga", 0.5797, 0.5392, 0.3232], ["O", 0.7592, 0.25, 0.1801], ["Al", 0.1325, 0.3001, 0.223], ["O", 0.5231, 0.4603, 0.1847], ["O", 0.3103, 0.8446, 0.7435], ["Al", 0.7104, 0.6821, 0.529], ["Al", 0.9678, 0.8657, 0.9434], ["O", 0.6117, 0.7583, 0.0309], ["O", 0.6691, 0.0589, 0.6547], ["O", 0.7218, 0.4168, 0.7995], ["Ga", 0.7796, 0.1024, 0.1111], ["Al", 0.4219, 0.7621, 0.6752], ["O", 0.161, 0.194, 0.9875], ["Al", 0.959, 0.2815, 0.6652], ["O", 0.2005, 0.1168, 0.5283], ["Ga", 0.3049, 0.4447, 0.3832], ["O", 0.8866, 0.0064, 0.1674], ["Al", 0.4065, 0.9785, 0.7485], ["O", 0.7579, 0.8358, 0.5276], ["O", 0.5644, 0.9242, 0.2295], ["O", 0.7635, 0.7521, 0.1716], ["Al", 0.6626, 0.3344, 0.6728], ["O", 0.7307, 0.6372, 0.6663], ["O", 0.0226, 0.9272, 0.5075], ["Al", 0.2949, 0.19, 0.6187], ["O", 0.1333, 0.9196, 0.2761], ["O", 0.41, 0.3219, 0.3904], ["O", 0.8485, 0.3722, 0.9703], ["O", 0.1624, 0.3508, 0.36], ["Al", 0.6077, 0.3596, 0.889], ["Al", 0.6101, 0.8909, 0.5464], ["O", 0.3407, 0.3395, 0.595], ["O", 0.9166, 0.1894, 0.0462], ["O", 0.5735, 0.455, 0.6298], ["Al", 0.1825, 0.8926, 0.8205], ["Al", 0.2942, 0.2513, 0.0301], ["O", 0.0109, 0.8258, 0.091], ["O", 0.2514, 0.5177, 0.7764], ["Al", 0.8797, 0.2351, 0.9014], ["O", 0.6593, 0.3954, 0.3345], ["Ga", 0.1272, 0.1388, 0.8345], ["Ga", 0.804, 0.1282, 0.5798], ["O", 0.2287, 0.2369, 0.7517], ["O", 0.3514, 0.6921, 0.5605], ["Al", 0.4655, 0.9563, 0.3379], ["O", 0.1662, 0.7229, 0.3975], ["Ga", 0.0455, 0.0987, 0.075], ["O", 0.4033, 0.1407, 0.0206], ["Al", 0.3409, 0.9992, 0.9976], ["O", 0.7247, 0.5952, 0.4044], ["Al", 0.2134, 0.0456, 0.2577], ["Al", 0.9621, 0.536, 0.1413], ["O", 0.0749, 0.3706, 0.6195], ["O", 0.7959, 0.1288, 0.8437], ["O", 0.2924, 0.0206, 0.8567], ["O", 0.3366, 0.3933, 0.9999], ["O", 0.6539, 0.0765, 0.0201], ["O", 0.9513, 0.5339, 0.7954], ["O", 0.4145, 0.1017, 0.6526], ["Al", 0.3974, 0.2202, 0.2815], ["Al", 0.839, 0.5104, 0.8943], ["O", 0.8395, 0.4628, 0.2006], ["O", 0.966, 0.1416, 0.6027], ["O", 0.7179, 0.6054, 0.9043], ["Al", 0.0824, 0.0449, 0.5872], ["Ga", 0.3656, 0.5048, 0.8797], ["O", 0.1174, 0.0092, 0.7319], ["O", 0.5769, 0.2575, 0.5517], ["O", 0.3668, 0.6112, 0.0049], ["Ga", 0.8048, 0.4633, 0.3583], ["Ga", 0.0707, 0.4257, 0.4682], ["O", 0.2852, 0.2734, 0.1842], ["Al", 0.3211, 0.7515, 0.0274], ["Al", 0.8772, 0.331, 0.1185], ["Al", 0.6534, 0.0923, 0.8196], ["O", 0.5962, 0.3107, 0.0305], ["O", 0.5502, 0.0084, 0.4598], ["O", 0.2372, 0.9976, 0.1113], ["O", 0.4513, 0.532, 0.4304], ["Ga", 0.5446, 0.8269, 0.9075], ["O", 0.8068, 0.0503, 0.4474], ["O", 0.9205, 0.417, 0.4467], ["Al", 0.7661, 0.7085, 0.0099], ["Al", 0.6244, 0.3345, 0.1941], ["O", 0.0865, 0.685, 0.618], ["Al", 0.4472, 0.7084, 0.4244], ["Ga", 0.3858, 0.4969, 0.1199], ["O", 0.8243, 0.834, 0.9473], ["O", 0.5688, 0.7422, 0.5111], ["O", 0.8047, 0.2822, 0.6318], ["Ga", 0.0187, 0.6622, 0.7528], ["O", 0.2064, 0.8309, 0.967], ["O", 0.5928, 0.2372, 0.7948], ["O", 0.5385, 0.9817, 0.8453], ["O", 0.4189, 0.8666, 0.0073], ["O", 0.4973, 0.893, 0.6493], ["O", 0.5157, 0.4765, 0.8552], ["O", 0.2048, 0.5165, 0.4894], ["O", 0.5087, 0.7097, 0.7937], ["Al", 0.6092, 0.7885, 0.1849], ["Al", 0.5457, 0.1126, 0.5729], ["Al", 0.1544, 0.8628, 0.1206], ["O", 0.533, 0.6862, 0.2779], ["Al", 0.868, 0.9161, 0.4584], ["O", 0.53, 0.2093, 0.2115], ["O", 0.3857, 0.8383, 0.3799], ["O", 0.2878, 0.5313, 0.2449], ["O", 0.1003, 0.1483, 0.2223], ["O", 0.0405, 0.0058, 0.9454], ["O", 0.3553, 0.0749, 0.3098], ["O", 0.0448, 0.8019, 0.8246], ["Al", 0.1883, 0.6499, 0.2607], ["Al", 0.4815, 0.3837, 0.5285], ["O", 0.9245, 0.828, 0.345], ["O", 0.2492, 0.7483, 0.1623], ["Al", 0.072, 0.8419, 0.3891], ["Ga", 0.2173, 0.3908, 0.6941], ["Al", 0.5457, 0.1689, 0.0636], ["Al", 0.2049, 0.6621, 0.5352], ["Ga", 0.6276, 0.5756, 0.7674], ["Ga", 0.8852, 0.8496, 0.1904], ["O", 0.8952, 0.6002, 0.0217], ["O", 0.029, 0.3789, 0.1425]]}, "structure_after_r2scan": {"lattice_angstrom": [[11.4, -0.156, 0.005], [-0.156, 11.452, -0.002], [0.005, -0.002, 11.705]], "sites_fractional": [["O", 0.9947, 0.2449, 0.8147], ["O", 0.0543, 0.622, 0.2226], ["Ga", 0.582, 0.5403, 0.3235], ["O", 0.7609, 0.2519, 0.1882], ["Al", 0.1311, 0.2983, 0.2236], ["O", 0.528, 0.4629, 0.1816], ["O", 0.3086, 0.8418, 0.7428], ["Al", 0.7143, 0.6874, 0.5319], ["Al", 0.9614, 0.8652, 0.9385], ["O", 0.6066, 0.7543, 0.033], ["O", 0.6697, 0.0607, 0.641], ["O", 0.7261, 0.4134, 0.8], ["Ga", 0.7786, 0.1004, 0.1273], ["Al", 0.4218, 0.7606, 0.6777], ["O", 0.1594, 0.1923, 0.9893], ["Al", 0.9577, 0.2783, 0.6726], ["O", 0.202, 0.1205, 0.5331], ["Ga", 0.3039, 0.443, 0.3833], ["O", 0.8949, 0.0059, 0.1686], ["Al", 0.4068, 0.9779, 0.7478], ["O", 0.7614, 0.8448, 0.5302], ["O", 0.5629, 0.9212, 0.2336], ["O", 0.7624, 0.7517, 0.1689], ["Al", 0.6643, 0.3385, 0.6708], ["O", 0.7361, 0.6452, 0.6689], ["O", 0.0257, 0.9284, 0.5031], ["Al", 0.2958, 0.1927, 0.6254], ["O", 0.1321, 0.9113, 0.2706], ["O", 0.4072, 0.3201, 0.3933], ["O", 0.8487, 0.3734, 0.9752], ["O", 0.1599, 0.3464, 0.3605], ["Al", 0.6071, 0.3553, 0.8862], ["Al", 0.612, 0.8966, 0.548], ["O", 0.3431, 0.3432, 0.6001], ["O", 0.9129, 0.1897, 0.0498], ["O", 0.5783, 0.4604, 0.6292], ["Al", 0.1813, 0.8901, 0.8186], ["Al", 0.2943, 0.25, 0.0335], ["O", 0.0066, 0.8256, 0.0837], ["O", 0.2527, 0.5192, 0.7803], ["Al", 0.8751, 0.2348, 0.908], ["O", 0.6594, 0.3976, 0.3347], ["Ga", 0.1227, 0.1364, 0.8388], ["Ga", 0.8051, 0.1357, 0.5615], ["O", 0.2273, 0.2377, 0.7555], ["O", 0.353, 0.6888, 0.5628], ["Al", 0.4621, 0.9533, 0.3382], ["O", 0.1659, 0.7198, 0.3987], ["Ga", 0.0377, 0.0936, 0.0762], ["O", 0.4035, 0.1412, 0.0206], ["Al", 0.339, 0.9996, 0.9944], ["O", 0.7297, 0.5996, 0.4088], ["Al", 0.2105, 0.0417, 0.2505], ["Al", 0.9628, 0.5422, 0.1393], ["O", 0.0742, 0.3686, 0.6221], ["O", 0.7854, 0.1293, 0.852], ["O", 0.2933, 0.0194, 0.8548], ["O", 0.3373, 0.3934, 0.0031], ["O", 0.6504, 0.0613, 0.0487], ["O", 0.9521, 0.5295, 0.7978], ["O", 0.4149, 0.1025, 0.6532], ["Al", 0.3957, 0.2202, 0.2833], ["Al", 0.8376, 0.5089, 0.8961], ["O", 0.8394, 0.4679, 0.2008], ["O", 0.964, 0.139, 0.606], ["O", 0.715, 0.6019, 0.9053], ["Al", 0.083, 0.0447, 0.5896], ["Ga", 0.3665, 0.5038, 0.8834], ["O", 0.1154, 0.0071, 0.7322], ["O", 0.5773, 0.2621, 0.5483], ["O", 0.3704, 0.6113, 0.006], ["Ga", 0.8072, 0.4687, 0.3579], ["Ga", 0.0705, 0.4176, 0.471], ["O", 0.2854, 0.2734, 0.1857], ["Al", 0.3247, 0.752, 0.0239], ["Al", 0.8781, 0.3327, 0.1212], ["Al", 0.6514, 0.0953, 0.7977], ["O", 0.6013, 0.3055, 0.0272], ["O", 0.5471, 0.0092, 0.4578], ["O", 0.2337, 0.9957, 0.1063], ["O", 0.4536, 0.5314, 0.4323], ["Ga", 0.5523, 0.8312, 0.9089], ["O", 0.8139, 0.0567, 0.432], ["O", 0.9196, 0.4142, 0.444], ["Al", 0.762, 0.7065, 0.0101], ["Al", 0.6266, 0.3375, 0.1939], ["O", 0.0865, 0.6843, 0.6186], ["Al", 0.4497, 0.7064, 0.4276], ["Ga", 0.3878, 0.4981, 0.1212], ["O", 0.8155, 0.8326, 0.9404], ["O", 0.5721, 0.7452, 0.5122], ["O", 0.8052, 0.2834, 0.6288], ["Ga", 0.0153, 0.6605, 0.7502], ["O", 0.2067, 0.8267, 0.964], ["O", 0.5892, 0.2379, 0.7844], ["O", 0.5434, 0.9845, 0.8407], ["O", 0.422, 0.8715, 0.0022], ["O", 0.4971, 0.8939, 0.6488], ["O", 0.5156, 0.4715, 0.8522], ["O", 0.2048, 0.5139, 0.4895], ["O", 0.5113, 0.7118, 0.7945], ["Al", 0.6076, 0.7882, 0.1848], ["Al", 0.5417, 0.1161, 0.566], ["Al", 0.1533, 0.856, 0.1153], ["O", 0.5341, 0.6859, 0.2814], ["Al", 0.8711, 0.9213, 0.4537], ["O", 0.5276, 0.2133, 0.2116], ["O", 0.3829, 0.8324, 0.3824], ["O", 0.2904, 0.5319, 0.2472], ["O", 0.0987, 0.1449, 0.2204], ["O", 0.0348, 0.0072, 0.942], ["O", 0.3525, 0.0713, 0.3069], ["O", 0.0407, 0.8005, 0.8235], ["Al", 0.1948, 0.6535, 0.2611], ["Al", 0.4822, 0.3886, 0.5287], ["O", 0.9223, 0.826, 0.3452], ["O", 0.2553, 0.7495, 0.1588], ["Al", 0.0724, 0.8385, 0.388], ["Ga", 0.2181, 0.3921, 0.6973], ["Al", 0.5479, 0.1642, 0.0686], ["Al", 0.2042, 0.6603, 0.5347], ["Ga", 0.6289, 0.5785, 0.7668], ["Ga", 0.8892, 0.8472, 0.1916], ["O", 0.8942, 0.6031, 0.0205], ["O", 0.0304, 0.3822, 0.146]]}, "run_times": ["r²SCAN and HSE06 on the channel's crystal in our DFT code (8 atoms): 8 s on 16 vCPUs (Intel Xeon).", "melt and quench of the insulator on the channel with PET-MAD, 10 runs (295 atoms): 1,167 to 4,394 s each on 16 vCPUs (AMD EPYC).", "r²SCAN relaxation of the stack in our DFT code, 10 runs (391 atoms): 156 to 462 s each on 16 vCPUs (AMD EPYC, Intel Xeon).", "melt, quench and vibrations of the glass with PET-MAD, on its energy's gradient, 6 runs (125 atoms): 5,572 to 5,765 s each on 4 vCPUs (AMD EPYC).", "r²SCAN relaxation of the glass in our DFT code, 6 runs (125 atoms): 160 to 303 s each on 16 vCPUs (AMD EPYC, Intel Xeon).", "levels of the glass in our DFT code, once with HSE06 and twice with dielectric-dependent PBE0, 6 runs (125 atoms): 225 to 389 s each on 16 vCPUs (AMD EPYC, Intel Xeon)."]}